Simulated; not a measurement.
{"material": "amorphous Sc₂O₃", "defect": "Ge in place of Sc", "method": "These results are calculated by density functional theory, in the hybrid HSE06 unless a key names another functional. The film is modelled by 6 periodic cells, with no surface, which were chosen from 11 for a low energy and a wide gap. First the learned potential PET-MAD-S 1.6 quenched them from the melt at about 300 K/ps, with springs to keep hot anions from pairing. r²SCAN then aged each by keeping whichever of over 100 local disturbances lowered it, and r²SCAN+rVV10 relaxed it to zero stress. Plain r²SCAN then relaxed its atoms once more. Each site is a random Sc atom of a cell. The film only relaxes about the defect, and isn't melted or annealed with it, so an impurity that was there during growth may be bonded otherwise. Our plane-wave PAW DFT code relaxed each charge at fixed volume and spin, first in r²SCAN (500 eV) from distorted starts and from the neighbouring charges' structures, and then in HSE06 (450 eV) from the best of those, at Γ. Spin–orbit coupling and zero-point motion are left out. Charged cells have Kumagai and Oba's correction, and vertical levels that of Gake et al., both in our own code, with the film's dielectric constants from perturbation theory in r²SCAN, at Γ in one to three of its cells.", "known_error": "In our tests, mostly on vacancies, H and main-group guests in oxides and nitrides, a site's thermodynamic level in HSE06 moved by 0.05 eV in VASP at the same structures (root mean square), by 0.2 in a cell four times as large, and by 0.2 with 60% more starts, which moved a mean of six sites by 0.1. Most hardly moved, and a few by 1 eV or more. Those starts moved HSE06's vertical levels by 0.4 eV, and formation energies in both HSE06 and r²SCAN by 0.2, apart from two sites in Si₃N₄. Where we compared them, HSE06's gaps of such cells lay from about 1.5 eV under measured ones (SiO₂ and AlN) to about 1 over (Nb₂O₅), so whether a level near an edge is in a real film's gap isn't settled.", "check_against_measurements": "In HSE06, eleven vertical levels in amorphous oxides were 0.9 eV from measured absorption, photoemission and detrapping energies (root mean square), which misses our bar of 0.6, though an absorption also has the attraction that these leave out. The error in a change was 1.2 eV, against 2.1 for predicting none. HSE06's thermodynamic levels in two silicate glasses failed against redox potentials in melts: under 80% of pairs were in order, and changes were worse than predicting none. A melt compensates each charge and these cells don't, and the errors follow the defect's charge, by about 1 eV for each unit.", "definitions": "A level is the Fermi level at which two relaxed charges are equal in energy, whatever barrier lies between them. A vertical level keeps the atoms of its first charge, and has no attraction between electron and hole. Each method's edges are its own highest filled and lowest empty levels of the same cell with nothing added. They can be tail states, and they and the film's own traps can lie on the miscoordinated atoms that a fast quench leaves. U is the level at which a charge gains an electron less that at which it loses one. It is given only at sites where every carrier is on or beside the defect, and the spin on the Ge changes in both steps with no bond between anions made or broken, so its mean needn't be the difference of the mean levels. A carrier counts as spread if under about half of it lies in a sphere of 15 atoms' volume. So small a cell can't hold a shallow, hydrogen-like state. A state with no unpaired electron is spin-restricted. Each method has its own state of each charge, which is the lowest that it found, except that one with a spread carrier has to be 0.7 eV lower to count, and one with a carrier trapped elsewhere 0.5 eV. Charges that weren't tried can be lower, as the film itself can trap further carriers. A bond is any contact within 0.45 Å of the covalent radii's sum that no third atom bridges at over 80°. Formation energies have the Fermi level at the method's own valence edge, and exchange atoms with Ge and hcp Sc. They leave out what the glass itself gained, where undoing the defect shows a gain. If the Ge held all the change, its formal valence would be the charge plus 3. An atom's spin or share is that in its Voronoi cell.", "charges_tried": ["+1", "0", "−1"], "site": "6 of 6", "place_angstrom": [8.39, 1.95, 5.29], "bonds_of_the_Sc_that_was_there_in_r2scan": "O at 1.99, O at 2.00, O at 2.02, O at 2.03, O at 2.31 Å", "the_host_cells_atoms_by_number_of_bonds_in_r2scan": {"O": {"3": 11, "4": 47, "5": 5}, "Sc": {"5": 11, "6": 26, "7": 5}}, "structure_before_relaxing_made_from_the_r2scan_host": {"lattice_angstrom": [[10.749, 0.004, 0.119], [0.006, 10.828, -0.389], [0.119, -0.389, 11.073]], "positions_angstrom": {"O1": [7.87, 3.09, 1.65], "O2": [8.05, 6.37, 4.39], "O3": [10.41, 5.9, 5.78], "O4": [9.61, 8.1, 2.52], "O5": [0.47, 0.42, 10.65], "O6": [5.82, 0.09, 9.94], "O7": [10.68, 8.54, 6.09], "O8": [8.49, 8.98, 4.66], "O9": [9.65, 0.44, 4.93], "O10": [7.33, 9.63, 2.13], "O11": [8.49, 6.71, 7.61], "O12": [3.04, 10.02, 10.82], "O13": [5.06, 10.69, 5.31], "O14": [1.41, 7.15, 3.74], "O15": [2.46, 1.36, 5.03], "O16": [10.0, 0.78, 2.23], "O17": [8.26, 1.19, 7.16], "O18": [8.86, 2.32, 9.85], "O19": [8.72, 3.81, 4.57], "O20": [0.76, 10.02, 3.03], "O21": [8.19, 4.95, 10.36], "O22": [0.47, 8.38, 8.57], "O23": [3.87, 9.91, 2.3], "O24": [2.87, 8.77, 5.28], "O25": [8.31, 9.67, 8.05], "O26": [4.74, 6.94, 1.35], "O27": [3.66, 5.22, 3.93], "O28": [5.63, 8.47, 4.0], "O29": [10.45, 9.1, -0.01], "O30": [10.24, 5.45, 3.1], "O31": [7.9, 7.93, 10.43], "O32": [3.59, 4.81, 8.78], "O33": [10.65, 6.36, 0.24], "O34": [5.71, 0.81, 1.76], "O35": [0.77, 2.86, 8.81], "O36": [5.37, 4.53, 0.22], "O37": [4.52, 6.53, 6.08], "O38": [5.31, 8.5, 7.76], "O39": [2.96, -0.4, 8.24], "O40": [6.33, 2.83, 9.13], "O41": [6.06, 6.21, 9.04], "O42": [3.1, 2.01, 10.81], "O43": [4.62, 3.0, 5.43], "O44": [2.4, 5.02, 1.35], "O45": [8.42, 0.02, 10.83], "O46": [0.68, 5.55, 8.78], "O47": [0.11, 0.12, 7.93], "O48": [1.96, 4.44, 5.77], "O49": [3.23, 2.32, 8.07], "O50": [1.15, 3.18, 3.33], "O51": [1.83, 8.14, 1.21], "O52": [6.68, 4.62, 6.57], "O53": [9.13, 4.09, 7.77], "O54": [2.13, 7.05, 7.15], "O55": [10.56, 2.51, 5.88], "O56": [5.52, 8.52, 10.67], "O57": [10.68, 3.56, 0.59], "O58": [6.91, 1.3, 4.12], "O59": [7.58, 6.55, 1.63], "O60": [3.23, 7.63, 9.7], "O61": [6.18, 4.54, 3.26], "O62": [4.07, 2.88, 2.43], "O63": [1.91, 1.2, 2.07], "Sc64": [10.06, 7.41, 4.41], "Sc65": [0.09, 4.18, 4.66], "Sc66": [9.51, 1.89, 0.65], "Sc67": [7.46, 0.83, 9.07], "Sc68": [2.32, 8.95, 3.33], "Sc69": [8.28, 4.92, 2.87], "Sc70": [6.18, 2.53, 2.78], "Sc71": [9.14, 7.6, 0.65], "Sc72": [4.33, 9.62, 9.21], "Sc73": [4.37, 3.19, 9.66], "Sc74": [5.67, 10.42, 3.31], "Sc75": [9.24, 10.09, 2.96], "Sc76": [3.9, 1.34, 6.37], "Sc77": [4.17, 6.64, 8.16], "Sc78": [3.02, 3.25, 4.24], "Sc79": [0.97, 10.42, 0.84], "Sc80": [5.35, 4.88, 5.12], "Sc81": [6.25, 6.8, 0.02], "Sc82": [10.0, 2.2, 7.77], "Sc83": [7.33, 7.86, 3.26], "Sc84": [7.17, 3.7, -0.13], "Sc85": [10.22, 4.27, 10.02], "Sc86": [0.98, 6.3, 1.9], "Sc87": [4.82, 8.74, 5.77], "Sc88": [7.22, 7.95, 8.52], "Sc89": [1.62, 9.13, 6.96], "Sc90": [6.76, 10.26, 0.19], "Sc91": [7.28, 4.61, 8.44], "Sc92": [1.68, 3.15, 1.28], "Sc93": [10.01, 9.87, 9.41], "Sc94": [1.87, 1.11, 9.23], "Sc95": [1.27, 7.26, 10.09], "Sc96": [8.44, 5.31, 6.04], "Sc97": [4.36, 5.07, 1.99], "Sc98": [3.74, 8.54, 0.66], "Sc99": [0.73, 1.2, 3.98], "Sc100": [2.01, 4.13, 7.79], "Sc101": [3.73, 1.02, 1.32], "Sc102": [9.27, 10.05, 6.22], "Sc103": [10.61, 6.81, 7.54], "Sc104": [2.6, 6.42, 5.29], "Ge105": [8.39, 1.95, 5.29]}}, "gap_in_hse06_ev": 5.51, "gap_in_r2scan_ev": 4.24, "levels": [{"charges": "+1/0", "above_valence_edge_in_hse06_ev": 4.2, "below_conduction_edge_in_hse06_ev": 1.31, "above_valence_edge_in_r2scan_ev": 3.34}, {"charges": "0/−1", "above_valence_edge_in_hse06_ev": 2.94, "below_conduction_edge_in_hse06_ev": 2.57, "above_valence_edge_in_r2scan_ev": 2.13}, {"charges": "+1/−1", "above_valence_edge_in_hse06_ev": 3.57, "below_conduction_edge_in_hse06_ev": 1.94, "above_valence_edge_in_r2scan_ev": 2.74}], "vertical_levels": [{"from_charge": "0", "to_charge": "+1", "above_valence_edge_in_hse06_ev": 2.05, "below_conduction_edge_in_hse06_ev": 3.46}, {"from_charge": "0", "to_charge": "−1", "above_valence_edge_in_hse06_ev": 4.81, "below_conduction_edge_in_hse06_ev": 0.7}, {"from_charge": "−1", "to_charge": "0", "above_valence_edge_in_hse06_ev": 1.28, "below_conduction_edge_in_hse06_ev": 4.23}], "u_by_charge_in_hse06_ev": {"0": -1.27}, "states_in_hse06": [{"charge": "+1", "unpaired_electrons": 0, "lowest_of_the_charges_tried_at_fermi_levels": "below 3.57 eV", "formation_energy_in_r2scan_ev": 3.11, "correction_included_in_hse06_ev": 0.06, "bonds_of_the_added_Ge": "O at 1.75, O at 1.78, O at 1.79, O at 1.79 Å", "unpaired_electrons_tried_in_either_method": [0], "starts": {"HSE06": 1, "r²SCAN": 8}, "largest_force_ev_per_angstrom": 0.014, "relaxed_positions_of_atoms_that_moved_over_0.15_angstrom": {"O9": [9.56, 0.61, 4.85], "O17": [8.2, 1.35, 6.93], "O19": [8.7, 3.53, 4.72], "O47": [-0.03, 0.14, 7.87], "O55": [10.81, 2.5, 5.94]}}, {"charge": "0", "unpaired_electrons": 1, "carriers": "on or beside the defect", "formation_energy_in_r2scan_ev": 6.45, "bonds_of_the_added_Ge": "O at 1.82, O at 1.85, O at 1.98, O at 2.08 Å", "atoms_with_most_spin": [{"atom": "Ge105", "spin": 0.42}, {"atom": "O17", "spin": 0.17, "from_the_added_atom_angstrom": 2.1, "bonds": "Ge at 2.08, Sc at 2.08, Sc at 2.13, Sc at 2.17 Å"}, {"atom": "O19", "spin": 0.15, "from_the_added_atom_angstrom": 2.0, "bonds": "Ge at 1.98, Sc at 2.15, Sc at 2.17, Sc at 2.19 Å"}], "unpaired_electrons_tried_in_either_method": [1], "starts": {"HSE06": 2, "r²SCAN": 12}, "largest_force_ev_per_angstrom": 0.022, "relaxed_positions_of_atoms_that_moved_over_0.15_angstrom": {"O9": [9.48, 0.67, 4.91], "O19": [8.81, 3.67, 4.53], "O20": [0.69, 10.09, 3.18], "O55": [10.88, 2.54, 5.93], "Ge105": [8.19, 1.94, 5.29]}}, {"charge": "−1", "unpaired_electrons": 0, "carriers": "on or beside the defect", "lowest_of_the_charges_tried_at_fermi_levels": "above 3.57 eV", "formation_energy_in_r2scan_ev": 8.58, "correction_included_in_hse06_ev": 0.04, "bonds_of_the_added_Ge": "O at 1.82, O at 1.95, O at 2.05, Sc at 2.89 Å", "unpaired_electrons_tried_in_either_method": [0, 2], "starts": {"HSE06": 1, "r²SCAN": 30}, "largest_force_ev_per_angstrom": 0.018, "relaxed_positions_of_atoms_that_moved_over_0.15_angstrom": {"O2": [7.62, 6.1, 4.47], "O3": [10.23, 5.91, 5.83], "O7": [10.85, 8.48, 6.03], "O8": [8.61, 8.87, 4.7], "O9": [9.55, 0.62, 5.04], "O11": [8.28, 6.35, 7.65], "O15": [2.62, 1.48, 4.94], "O16": [9.93, 0.62, 2.11], "O17": [8.48, 0.63, 7.73], "O18": [8.72, 2.41, 10.07], "O19": [8.84, 3.64, 4.44], "O20": [0.72, 10.12, 3.23], "O22": [0.61, 8.36, 8.52], "O25": [8.88, 8.84, 7.9], "O27": [3.8, 5.33, 3.9], "O32": [3.41, 4.82, 8.74], "O36": [5.28, 4.67, 0.14], "O37": [4.69, 6.61, 6.05], "O43": [4.88, 2.98, 5.01], "O46": [0.47, 5.59, 8.62], "O47": [0.35, 0.04, 7.81], "O48": [2.04, 4.59, 5.69], "O51": [1.8, 8.23, 1.35], "O52": [6.56, 4.52, 6.58], "O53": [9.01, 3.85, 7.79], "O54": [2.39, 7.08, 7.19], "O55": [10.95, 2.63, 5.9], "O58": [7.12, 1.19, 3.99], "O61": [6.16, 4.53, 3.02], "Sc64": [10.21, 7.41, 4.39], "Sc67": [7.4, 1.06, 9.26], "Sc70": [6.05, 2.53, 2.9], "Sc76": [4.1, 1.51, 6.21], "Sc78": [3.1, 3.4, 4.16], "Sc80": [5.59, 5.11, 4.95], "Sc82": [9.98, 2.09, 7.53], "Sc84": [7.09, 3.83, -0.01], "Sc95": [1.27, 7.14, 9.91], "Sc96": [8.41, 4.99, 6.05], "Sc99": [0.81, 1.32, 4.08], "Sc100": [1.86, 4.15, 7.68], "Sc102": [9.42, 9.96, 6.26], "Sc103": [10.22, 7.05, 7.52], "Sc104": [2.77, 6.52, 5.3], "Ge105": [8.13, 1.93, 5.32]}}]}